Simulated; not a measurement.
{"formula": "Y3ScO6", "space_group": "R-3", "property": "point defect", "of": {"defect": "Y on Sc's site", "site": ["Sc", "3b", 0, 0, 0.5]}, "method": {"name": "r²SCAN supercell at one k-point, searched from several starting structures in PBEsol, corrected for its size, and set against HSE06's band edges, with the energies of the states that are stable or nearly so from a larger supercell of 180 atoms", "program": "VASP 6.6.1, with our DFT code for the band edges and the permittivity, and pydefect 0.10.1 for the correction", "known_error": "This sort of defect wasn't checked systematically, but donors' levels deeper than 0.1 eV were 0.4 eV from measured ones on average, and anion vacancies' 0.6 eV; formation energies were 0.5 eV off for Schottky and Frenkel pairs, nearly all in halides, and a like calculation of neutral oxygen vacancies was 0.8 eV off; those tests had no larger supercell."}, "notes": ["The remaining notes are on the crystal's structure and ground state.", "The gap in r²SCAN is typically 20 to 30% too narrow, by our tests."], "caution": "Some of these results are doubtful; see the notes after them.", "structure": {"cell": {"a": 9.444, "c": 10.956}, "sites": [["Y", "18f", 0.0412, 0.267, 0.2058], ["Sc", "3a", 0, 0, 0], ["Sc", "3b", 0, 0, 0.5], ["O", "18f", 0.0278, 0.1856, 0.8797], ["O", "18f", 0.0274, 0.2092, 0.4033]], "relaxed_in": "r²SCAN", "starting_structure": "a calculated one from the Materials Cloud three-dimensional crystals database, as copied in the data set Massive Atomic Diversity"}, "values": {"host_band_gap_eV": 6.22, "stable_charges": [0, -1, -2], "transition_levels": [{"charges": "0/-1", "above_valence_band_eV": 5.75, "below_conduction_band_eV": 0.47}, {"charges": "-1/-2", "above_valence_band_eV": 6.0, "below_conduction_band_eV": 0.21}], "formation_energy_with_fermi_level_at_valence_band_top_eV": {"0": 0.05, "-1": 5.8, "-2": 11.81}, "formation_energy_with_fermi_level_in_mid_gap_eV": 0.05, "growth_for_these_energies": {"favours_the_defect": "most", "chemical_potentials_from_elements_at_0_K_eV": {"Y": 0.0, "Sc": -0.01}, "in_equilibrium_with": ["solid Y₂O₃ from the Materials Project"]}, "opposite_growth": {"chemical_potentials_from_elements_at_0_K_eV": {"Y": -8.04, "Sc": -7.99}, "in_equilibrium_with": ["solid Sc₂O₃ from the Materials Project"], "adds_to_formation_energy_eV": 0.07}, "unpaired_electrons": {"0": 0, "-1": 1, "-2": 0}}, "ground_state": {"method": "r²SCAN", "program": "our DFT code", "energy_above_hull_meV_per_atom": 0, "magnetic_order": "none"}, "notes_on_the_results": {"notes": ["Charges from +2 to −2 were calculated, in a supercell of 80 atoms whose images lie 11.0 Å apart. There, at one mean-value k-point, away from Γ, VASP relaxed 38 defect structures with PBEsol, and then, with r²SCAN, the best at each charge that the defect held. A relaxation stops, often at its first step in the second functional, once it is predicted to gain under 4 meV more in the first or 8 meV in the second, and that gain is counted. One that runs out of steps may have up to 50 meV left. The size correction (after Kumagai and Oba) uses a static permittivity of 12.2 to 13.6 by axis. Each of two sites of Sc had its own search through the charges. The numbers here are for the site Sc2, on which the defect costs least in r²SCAN, to within 0.1 eV, in mid-gap.", "Aligned by the mean electrostatic potential, HSE06's valence-band top lies 0.74 eV below r²SCAN's, and its conduction-band bottom 0.29 eV above r²SCAN's, whose gap is 5.19 eV with the supercell's settings. Unless it is said below, a deep level stays put while those edges move, so its depth changes by that edge's shift.", "With r²SCAN, VASP also relaxed the states that are stable or nearly so in a larger supercell, of 180 atoms whose images lie 14.5 Å apart, and corrected them likewise. That changed their energies by −0.03 eV at +1 with the hole trapped, −0.01 eV at 0, +0.02 eV at −1 and +0.06 eV at −2. The results include those changes, while the structures, the relaxation that follows a capture and any other state's energy are the first cell's. Counting from the valence-band top, the first cell alone gave (+1/0) at 0.51 eV; (0/−1) at 5.72 eV; (−1/−2) at 5.96 eV. Not all of that is settled.", "At a charge of 0, it has 6 O at 2.25 Å, where Sc had 6 O at 2.14 Å. At a charge of −1, with one unpaired electron and 70% of the atoms' spin on four Y, it has 6 O at 2.25 to 2.31 Å, where Sc had 6 O at 2.14 Å. At a charge of −2, it has 6 O at 2.26 to 2.35 Å, where Sc had 6 O at 2.14 Å. At a charge of +1 the defect has the localised hole. 53% of its orbital is on one O, with 24% in all on two more O nearby. The first O's bond to Sc, of 2.13 Å, lengthens by 0.14 Å, and its 3 bonds to Y, of 2.21 to 2.33 Å, lengthen by between 0.07 and 0.11 Å.", "At a charge of +2 it or the atoms near it can rearrange, but the best such structure that was found misses being stable by 0.42 eV where it comes nearest: it has 6 O at 2.13 to 2.32 Å, where Sc had 6 O at 2.14 Å, and one O atom has moved 1.9 Å off its site.", "The following capture's numbers are only for information, and aren't settled, since the energy of one of its two charges isn't. At a charge of +1 the defect can capture an electron from the conduction-band bottom, which frees 5.69 eV. The atoms then move, by 2.3 amu^½ Å in mass-weighted distance, and give 1.05 eV to phonons, so the emission peaks at 4.64 eV. Of that relaxation, 0.33 eV is the correction for the cell's size, mostly for the ions' polarisation beyond it. The motion and its forces are only those within the cell. By the forces that set off that motion, the phonons' mean energy is 50 meV, and so the Huang–Rhys factor is 21. That makes the band 0.54 eV wide at half its height in the cold, and 0.62 eV at 300 K. The two states' parabolas cross 5.1 eV up, which is the classical barrier to capture without light. Any error in HSE06's gap passes into these energies.", "That near the conduction-band bottom, and at so high a charge, (−1/−2) may not lie in the gap at all, given the error of the correction for the cell's size.", "The levels on the other site are only for information, and are from r²SCAN's energies in the first supercell, counted from HSE06's valence-band top. On Sc1 it costs 0.58 eV more in mid-gap, and has (+1/0) at 0.46 eV; (0/−2) at 5.88 eV.", "A hole traps itself beside it by 0.53 eV, and in the perfect crystal by 0.48 eV, so the defect hardly binds it, and the energy and levels at a charge of +1 aren't counted.", "These numbers aren't settled, and are only for information. With the Fermi level at the valence-band top, the formation energy came out at −0.06 eV at a charge of +2 and −0.48 eV at +1. A localised carrier's energy is from an orbital of the distorted cell without it, and moves with its band edge from r²SCAN to HSE06. Counted from the valence-band top, the runs put the level (+1/0) at 0.53 eV.", "O₂ is taken as no richer than at 1000 K and 1 bar, and all else is at 0 K. With the Fermi level less than 0.42 eV below the conduction-band bottom its energy is below zero, so it would form until it had pushed the Fermi level back.", "The level (−1/−2) lies inside r²SCAN's own conduction band, and would leave the gap if it moved with that edge to HSE06's. By this method, the last electron at a charge of −1 and −2 is bound hardly more deeply, if at all, than one that traps itself in the perfect crystal, which gains 0.56 eV with its self-interaction avoided. So it may belong or pass to the host, and those charges may not be stable. An electron that might trap itself beside it wasn't sought. This Y has its usual valence at a charge of 0, so at −2 the last electrons may be trapped on the host's atoms beside it. Only the nearest neighbours are listed, so longer bonds may be left out. An element's sites are numbered in the order in which the structure lists them. Where Y has a partly filled d shell, its levels are less sure, since r²SCAN misplaces such a shell. HSE06 often makes so wide a gap too narrow, by a few tenths of an eV or, in the widest, by over 2 eV, so levels may lie further from one edge or both than is given, and one just inside the true gap may be missed. The edges' error also passes into the formation energies of charged states, and of those with a shallow or localised carrier."]}, "run_times": {"this_property": ["Our DFT code, r²SCAN single point (20 atoms, 54 k-points): 10 s on 4 vCPUs (Intel Xeon 6975P-C).", "Our DFT code, HSE06 single point with band energies (20 atoms, 3×3×3 k-mesh, bands at 6 k-points): 87 s on 16 vCPUs (AMD EPYC).", "Our DFT code, r²SCAN single point with band energies (20 atoms, 81 k-points, bands at 4 k-points): 8 s on 4 vCPUs (AMD EPYC 9R45).", "Our DFT code, r²SCAN DFPT Γ-point phonons, permittivity and Born charges with their ground state (20 atoms, 54 k-points, further k-points of its own for the field's response): 1.7 min on 16 vCPUs (Intel Xeon).", "pydefect, finite-size charge corrections, 50 runs: 2 to 5 s each on 4 vCPUs (AMD EPYC), summing to 2.2 min.", "Its runs, timed or not, include those on the perfect crystal, and any on an element, but not those behind its hull of competing phases."]}}